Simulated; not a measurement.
{"formula": "FeGa2TeO8", "space_group": "Cmmm", "property": "magnetocrystalline anisotropy and orbital moments", "method": {"name": "r²SCAN with spin–orbit coupling, by second variation with a local stand-in for r²SCAN's exchange–correlation kernel in the spins' response", "program": "dft", "known_error": "On 20 ferromagnetic metals in our tests, given their measured structures and orders, it had the measured easy direction for 15 and the anisotropy constant within a factor of two for 10, but another order can reverse its sign."}, "notes": ["These values belong to the calculated collinear order, which may well not be the real one, and another order would have others.", "The finest k-mesh has 1,152 points, with 140 empty bands and a smearing of 0.1 eV.", "An element's sites are numbered as they come in the structure.", "The remaining notes are on the crystal's structure and ground state.", "r²SCAN+U can choose the wrong magnetic order, or give one to a crystal that really has none."], "caution": "The crystal's structure or ground state is in some doubt; see the notes after the results.", "structure": {"cell": {"a": 6.261, "b": 6.53, "c": 6.051}, "sites": [["Fe", "2a", 0, 0, 0], ["Ga", "4l", 0, 0.5, 0.2462], ["Te", "2d", 0, 0, 0.5], ["O", "4g", 0.301, 0, 0], ["O", "4h", 0.3046, 0, 0.5], ["O", "8n", 0, 0.1928, 0.2585]], "relaxed_in": "r²SCAN+U (U = 2.5 eV on Fe)", "starting_structure": "a calculated one from the Alexandria database"}, "values": {"anisotropy_constant_MJ_per_m3": null}, "ground_state": {"method": "r²SCAN+U", "program": "dft", "energy_above_hull_meV_per_atom": 83, "magnetic_order": "antiferromagnetic", "kind_of_order_is_decided_in_this_method": false}, "notes_on_the_results": {"notes": ["None of the figures below is given as a value, since it is an oxide or a halide that comes out as a metal, which is often false and then spoils the anisotropy.", "Spin–orbit coupling is added to the collinear state by second variation. In r²SCAN the spin moments within atomic spheres are Fe ±3.25, O3 ±0.07 μB. This calculation leaves out the U, so its moments and gap differ from the ground state's.", "The easiest direction comes out as b. Spins along c cost 0.224 meV per magnetic atom more, and along a, the hardest, 2.004. The barrier between the first two is K = 0.290 MJ/m³, to within about 0.039 from the k-points and their smearing.", "Orbital moments within atomic spheres, in second variation, with the spins along b and then along c, and positive where parallel to the atom's spin: Fe 0.001 and 0.006; O1 0.002 and 0.003 μB.", "In the calculated order, spins are parallel out to 4.52 Å, and opposed in all of the Fe–Fe pairs at 6.05 Å and in none at 6.26 Å. The real crystal's pattern can be another.", "The remaining notes are on the crystal's structure and ground state.", "The magnetic order is undecided, since the lowest states are too close to rank with confidence.", "The ground state's Fermi level lies about 1.2 eV below a gap of about 1.0 eV, with 2 holes between them for every 24 atoms.", "The crystal comes out as a metal with its U, which suits insulators: a U favours moments, and an order of charges or orbitals that would open a gap can be missed."]}, "run_times": {"this_property": ["r²SCAN single point with force-theorem magnetic anisotropy, 2 runs (24 atoms, 144 k-points, spin-polarised): 65 s and 3.5 min (1,152-point k-mesh for the non-self-consistent bands) on 16 vCPUs (AMD EPYC).", "pymatgen, Ewald sums of magnetic dipoles: 1 s on 4 vCPUs (Intel Xeon).", "Together these used 74 vCPU-minutes."]}}